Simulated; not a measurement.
{"formula": "Sr2In2O5", "space_group": "Ima2", "property": "Pockels effect", "method": {"name": "r²SCAN perturbation theory for χ⁽²⁾, the Raman tensors, the Born charges and the vibrations at Γ, in a clamped cell at 0 K and at low optical frequency", "program": "The DFT code, with our own scripts for combining those by Veithen, Gonze and Ghosez's formula", "known_error": "In our tests on three crystals whose gaps in r²SCAN are under 1.5 eV, CdSe's r was 0.9 times the measured one, GaAs's 1.4 times, and CuCl's had the wrong sign."}, "notes": ["r is in Voigt's notation, with x, y and z along a, b and c. Symmetry gives the entries that aren't listed, and all change sign in the inverted crystal.", "Each largest value is over all polarisations of the light and directions of the field. The field's sense, which isn't given, is the one that makes r positive, and its parts' signs follow that.", "A field E changes the refractive index n by −n³rE/2.", "The remaining notes are on the crystal's structure and ground state.", "The gap of an oxide of Zn, Cd, In or tetravalent Sn in r²SCAN is often half the real one."], "values": {"largest_r_pm_per_V": 2.91, "largest_n3r_pm_per_V": 21.7, "largest_n3r_over_the_permittivity_along_the_field_pm_per_V": 1.38, "of_the_largest_r": {"light_polarised": "along c", "field": "along c", "electrons_part_pm_per_V": -0.05, "ions_part_pm_per_V": 2.96, "clamped_permittivity_along_the_field": 15.7, "vibrations_that_give_most": [{"frequency_cm-1": 143, "part_pm_per_V": 1.83, "kinetic_energy": "46% on Sr, 32% on In and 22% on O"}, {"frequency_cm-1": 206, "part_pm_per_V": 0.67, "kinetic_energy": "76% on O, 12% on Sr and 12% on In"}, {"frequency_cm-1": 244, "part_pm_per_V": 0.47, "kinetic_energy": "83% on O"}]}, "r_pm_per_V": {"r33": -2.91, "r13": 1.46, "r51": 1.36, "r23": 0.59, "r42": 0.54}, "electrons_parts_pm_per_V": {"r33": 0.05, "r13": 0.55, "r51": 0.57, "r23": 0.15, "r42": 0.15}, "ions_parts_pm_per_V": {"r33": -2.96, "r13": 0.91, "r51": 0.79, "r23": 0.44, "r42": 0.39}, "refractive_indices_for_light_polarised": {"along a": 1.99, "along b": 1.951, "along c": 1.953}}, "structure": {"cell": {"a": 15.86, "b": 6.066, "c": 5.836}, "sites": [["Sr", "8c", 0.107, 0.0251, 0], ["In", "4a", 0, 0, 0.4864], ["In", "4b", 0.25, 0.5634, 0.028], ["O", "4b", 0.25, 0.6177, 0.3858], ["O", "8c", 0.0162, 0.7441, 0.2403], ["O", "8c", 0.1385, 0.0781, 0.4435]], "relaxed_in": "r²SCAN", "starting_structure": "a measured one from the Crystallography Open Database"}, "ground_state": {"method": "r²SCAN", "program": "dft", "energy_above_hull_meV_per_atom": 47, "magnetic_order": "none"}, "notes_on_the_results": {"notes": ["The electrons' response keeps r²SCAN's own gap, which is about 1.5 eV on its k-mesh, though a mesh can miss the band edges. The cell is clamped, as above its acoustic resonances, so the part that a piezoelectric strain adds is left out.", "The product n³r is largest for about the same light and field as r.", "The ratio of n³r to the clamped permittivity along the field is largest for about the same light and field as r."]}, "run_times": {"this_property": ["r²SCAN DFPT Raman tensors and χ⁽²⁾ with their ground state (18 atoms, 4×4×4 k-mesh, 288-point k-mesh for the field's response in a reduced basis): 42 min on 16 vCPUs (AMD EPYC).", "r²SCAN DFPT Γ-point phonons, permittivity and Born charges with their ground state (18 atoms, 120 k-points, 480-point k-mesh for the field's response in a reduced basis): 26 min on 16 vCPUs (Intel Xeon).", "Together these used 18 vCPU-hours."]}}